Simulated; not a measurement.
{"formula": "Zn5Te4S", "space_group": "Imm2", "property": "spin–orbit splittings at the band edges", "method": {"name": "r²SCAN with spin–orbit coupling", "program": "dft", "known_error": "In our tests on 11 semiconductors with no atom heavier than tellurium, r²SCAN's split-off energies were typically 5% under the measured ones (in Carrier and Wei, arXiv:cond-mat/0403409), while its gaps are usually too narrow, and its spin splittings have had only one test against measurement (Sakano et al., arXiv:1205.3005)."}, "notes": ["The bands, and so the gap, were made self-consistent with spin–orbit coupling, with no atom moved.", "Coordinates of k are in the reciprocal axes of the conventional cell.", "The remaining notes are on the crystal's structure and ground state.", "The gap in r²SCAN+rVV10 is typically 20 to 30% too narrow, by our tests.", "With spin–orbit coupling a gap in r²SCAN+rVV10 is usually too narrow, so it needn't be nearer the real one than the gap without."], "structure": {"cell": {"a": 4.204, "b": 21.063, "c": 5.909}, "sites": [["Zn", "2a", 0, 0, 0], ["Zn", "4d", 0, 0.2007, 0.0523], ["Zn", "4d", 0, 0.4112, 0.0538], ["Te", "4d", 0, 0.0953, 0.2894], ["Te", "4d", 0, 0.3047, 0.2916], ["S", "2b", 0, 0.5, 0.2929]], "relaxed_in": "r²SCAN+rVV10", "starting_structure": "a calculated one, made by putting other elements into a structure from the Materials Project or the Crystallography Open Database and relaxing it with the learned potential PET-OMat"}, "values": {"r²SCAN_gap_without_the_coupling_eV": 1.51, "r²SCAN_gap_with_the_coupling_eV": 1.36, "valence_top_at": "near k = (0, 0.02, 0)", "conduction_bottom_at": "near k = (0, 0.02, 0)", "valence_spin_splitting_meV": 1, "valence_spin_splitting_coefficient_α_eV_Å": 0.18, "conduction_spin_splitting_meV": 1, "conduction_spin_splitting_coefficient_α_eV_Å": 0.15}, "ground_state": {"method": "r²SCAN+rVV10", "program": "dft", "energy_above_hull_meV_per_atom": 30, "magnetic_order": "none"}, "notes_on_the_results": {"notes": ["Without the coupling, the valence edge at the zone-boundary point k = (0, 1, 0) has three levels within 673 meV. With it, the second pair of levels there lies 466 meV lower than the first, and the third 803 meV lower. The closest fit to one threefold level has a split-off energy of 341 meV. That doesn't count as a value, since levels so far apart may be unrelated, and fit by chance.", "Without the coupling, the conduction edge isn't a threefold level that lies clear of the other bands, so it gets no split-off energy.", "Spins at the valence edge: the band's two branches lie within 1 meV of each other. Near Γ they part by 2αk, with a linear coefficient α of 0.18 eV Å along [1 0 0], 0.07 along [0 1 0], and next to nothing at right angles to both. The spins keep mostly to one axis, along [0 1 0]. Their component along it makes up 92% of their squared length, with each direction of k weighted by its splitting squared. But the spin–orbit field that splits the branches keeps less to one axis than the spins do, since they follow it more fully along some axes than along others. The field's share, which is the largest α² over the sum of α² along α's three principal axes, is 86%, and counts as the overall share.", "Spins at the conduction edge: the band's two branches lie within 1 meV of each other. Near Γ they part by 2αk, with a linear coefficient α of 0.15 eV Å across [0 0 1] and next to nothing along it. The spins circle round the point at right angles to k, in Rashba's pattern. Their component along any one axis makes up at most 57% of their squared length, with each direction of k weighted by its splitting squared."]}, "run_times": {"this_property": ["r²SCAN single point, 2 runs (10 atoms): 14 s (40 k-points) and 32 s (200 k-points) on 4 vCPUs (Intel Xeon).", "r²SCAN single point with band energies, 2 runs (10 atoms, 40 k-points): 23 s (bands at 8 k-points) and 57 s (bands at 60 k-points) on 4 vCPUs (Intel Xeon).", "r²SCAN+SOC single point with band energies (10 atoms, 40 k-points, with a search for the band edges): 5.7 min on 16 vCPUs (Intel Xeon).", "Together these used 99 vCPU-minutes."]}}